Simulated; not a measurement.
{"formula": "CoPd6Cu", "space_group": "Fm-3m", "property": "magnetic moments under pressure", "method": {"name": "r²SCAN, from cells of slightly less and more volume with the shape and atoms relaxed, at 0 K", "program": "dft", "known_error": "In our tests of r²SCAN on three strongly magnetic metals, the net moment's fall with pressure was within 12% of the measured one in two of them, but three times too small in YFe₂, and in 29 crystals whose d ln m/d ln V was 1 or more, another meta-GGA found no magnetic order in half, and typically differed by a factor of two in the rest."}, "notes": ["The remaining notes are on the crystal's structure and ground state.", "r²SCAN puts the magnetic metals Cr, Fe and Co too low in energy beside many of their compounds, so one that has been made can seem unstable, most of all where that element is among its competing phases.", "r²SCAN can give a metal moments that are too large, or that the real one lacks, and can choose the wrong order."], "structure": {"cell": {"a": 7.688}, "sites": [["Co", "4a", 0, 0, 0], ["Pd", "24d", 0, 0.25, 0.25], ["Cu", "4b", 0.5, 0.5, 0.5]], "relaxed_in": "r²SCAN", "starting_structure": "a calculated one, made by putting other elements into a structure from the Materials Project or the Crystallography Open Database and relaxing it with the learned potential PET-OMat"}, "values": {"log_moment_slope_with_log_volume": 0.61, "hydrostatic_bulk_modulus_GPa": 175}, "ground_state": {"method": "r²SCAN", "program": "dft", "energy_above_hull_meV_per_atom": 30, "magnetic_order": "ferromagnetic"}, "notes_on_the_results": {"notes": ["With 2% less and more volume (steps of 0.02 in ln V), and the shape and atoms relaxed, in the same magnetic order, the pressure changes by +3.68 and −3.33 GPa, which is a bulk modulus of 175 GPa.", "The integral of the spin density's size, which is 0.54 μB per atom, changes by −1.15% when squeezed and by +1.29% when stretched, so d ln m/d ln V is 0.61. The net moment changes by −0.066 and +0.065 μB per formula unit."]}, "run_times": {"this_property": ["r²SCAN relaxation in a fixed cell, 3 runs (8 atoms, 9×9×9 k-mesh, spin-polarised, 1 step): 10 to 11 s each on 16 vCPUs (AMD EPYC), summing to 31 s."]}}